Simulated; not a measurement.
{"formula": "K2BiF5", "space_group": "Pnma", "property": "Bader charges", "method": {"name": "r²SCAN, with Bader's analysis of the density", "program": "our DFT code", "known_error": "In our tests on over 100 crystals, our DFT code's and VASP's mean charges of an element differed by 0.01 e in the median, and by about 0.3 e at most, in perchlorates, where our DFT code's match a calculation with all the electrons."}, "notes": ["A Bader charge is not an oxidation state: in a salt it's usually smaller, and in an alloy it also counts how the atoms share the space.", "Our own script averages the atoms' charges, and gives any maximum of the density on a bond between two like atoms of a non-metal or metalloid to those atoms.", "The values leave out spin–orbit coupling.", "The remaining notes are on the crystal's structure and ground state.", "Without spin–orbit coupling, the gap in r²SCAN of a compound of Pb, Bi or Po can be far wider than the real one, as it is in PbTe and Bi₂Te₃.", "With spin–orbit coupling a gap in r²SCAN is usually too narrow, so it needn't be nearer the real one than the gap without."], "caution": "The crystal's structure or ground state is in some doubt; see the notes after the results.", "structure": {"cell": {"a": 11.195, "b": 7.514, "c": 6.617}, "sites": [["K", "8d", 0.1689, 0.0022, 0.0078], ["Bi", "4c", 0.044, 0.25, 0.5682], ["F", "4c", 0.1713, 0.25, 0.3143], ["F", "4c", 0.2189, 0.25, 0.7256], ["F", "4c", 0.4933, 0.25, 0.5967], ["F", "8d", 0.0951, 0.5414, 0.6176]], "relaxed_in": "r²SCAN", "starting_structure": "a calculated one from the Materials Project"}, "values": {"mean_charges_e": {"K": 0.9, "Bi": 2.22, "F": -0.8}, "mean_basin_volumes_Å3": {"K": 19.3, "Bi": 17.8, "F": 16.5}}, "ground_state": {"method": "r²SCAN", "program": "our DFT code", "energy_above_hull_meV_per_atom": 0, "magnetic_order": "none"}, "notes_on_the_results": {"notes": ["The remaining notes are on the crystal's structure and ground state.", "Learned potentials relaxed some other structures of this formula and put them higher, and DFT didn't calculate them, so one may still be lower.", "The ground state's band edges weren't searched for again with spin–orbit coupling, so its gap with that may be too wide."]}, "run_times": {"this_property": ["Our DFT code, r²SCAN single point with Bader charges (32 atoms, 72 k-points): 18 s on 16 vCPUs (AMD EPYC)."]}}